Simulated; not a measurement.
{"formula": "Gd2Ru2Ir3B4", "space_group": "Fmmm", "property": "relaxed structure and formation energy", "method": {"name": "r²SCAN", "program": "dft", "known_error": "On alloys and other crystals with few anions or none in our tests, it missed measured formation enthalpies by 0.05 eV per atom and volumes by 1.5% on average. Its competing phases and elements may have used any of our builds. Put on one zero, their energies agreed within 0.13 meV per atom in nine of ten, but about one magnetic run in fifty ended in another state."}, "notes": ["A learned potential took the relaxation's first steps, and DFT finished it. No distortion of lower symmetry was looked for, except any that an order of spins or orbitals brings, so the crystal may be unstable against one.", "The values with spin–orbit coupling rest on a further run, with no atom moved and the spins started along c. All the others leave it out.", "The hull is built from a list of measured and predicted phases of these elements, in the same method. Most of those were relaxed by a learned potential and then loosely by DFT, which in a few left the potential's cell as it was.", "In our tests the cohesive energies of 22 transition metals missed by 0.4 eV per atom on average, and a compound carries its elements' errors in proportion.", "The states at the Fermi level are averaged over about 0.1 eV.", "A label such as Ir1 counts that element's sites, in the structure's order.", "Our list of phases has no other structure of this formula, so none was compared.", "r²SCAN can choose the wrong magnetic order in a metal."], "structure": {"cell": {"a": 5.474, "b": 9.687, "c": 11.487}, "sites": [["Gd", "8i", 0, 0, 0.3616], ["Ru", "8e", 0.25, 0.25, 0], ["Ir", "4a", 0, 0, 0], ["Ir", "8f", 0.25, 0.25, 0.25], ["B", "16m", 0, 0.1606, 0.1304]], "relaxed_in": "r²SCAN", "before_relaxation": {"source": "a guess, made by putting other elements into another crystal's structure, and relaxing or resizing it with learned potentials", "space_group": "Fmmm", "cell": {"a": 5.498, "b": 9.712, "c": 11.468}, "sites": [["Gd", "8i", 0, 0, 0.3608], ["Ru", "8e", 0.25, 0.25, 0], ["Ir", "4a", 0, 0, 0], ["Ir", "8f", 0.25, 0.25, 0.25], ["B", "16m", 0, 0.1625, 0.1291]]}}, "values": {"formation_energy_eV_per_atom": -0.737, "energy_above_hull_meV_per_atom": 0, "cohesive_energy_eV_per_atom": 6.81, "band_gap_eV": 0.0, "states_at_fermi_level_per_eV_per_atom": 0.47, "unenhanced_sommerfeld_coefficient_mJ_per_K2_per_mol_of_atoms": 1.1, "density_g_per_cm3": 12.39, "volume_Å3_per_atom": 13.85, "magnetic_order": "ferromagnetic", "kind_of_order_is_decided_in_this_method": true, "net_moment_μB_per_formula_unit": 13.69, "formation_energy_with_spin_orbit_eV_per_atom": -0.732, "band_gap_with_spin_orbit_eV": 0.0, "states_at_fermi_level_with_spin_orbit_per_eV_per_atom": 0.49, "dimensions_of_bonding": 3, "is_polar": false, "nearest_neighbours_Å": {"Ir–B": 2.12, "Ru–B": 2.21, "Gd–Ir": 3.06}, "neighbours": {"Gd": "6 Ir (4 at 3.06 and 2 at 3.17 Å), 8 B (2 at 3.08, 4 at 3.15 and 2 at 3.29 Å), 3 Gd (1 at 3.18 and 2 at 3.75 Å) and 4 Ru at 3.20 Å", "Ru": "4 B at 2.21 Å, 2 Ru at 2.74 Å, 4 Ir (2 at 2.78 and 2 at 2.87 Å) and 4 Gd at 3.20 Å", "Ir1": "4 B at 2.16 Å, 4 Ru at 2.78 Å and 4 Gd at 3.17 Å", "Ir2": "4 B at 2.12 Å, 2 Ir at 2.74 Å, 2 Ru at 2.87 Å and 4 Gd at 3.06 Å", "B": "3 Ir (2 at 2.12 and 1 at 2.16 Å), 2 Ru at 2.21 Å and 4 Gd (1 at 3.08, 2 at 3.15 and 1 at 3.29 Å)"}, "lowest_mixture_of_other_formulas": [{"formula": "Gd2Ir5B4", "space_group": "Fmmm", "share_of_atoms": 0.5, "formation_energy_eV_per_atom": -0.805, "structure_is_from": "OQMD"}, {"formula": "GdRu2B2", "space_group": "Fddd", "share_of_atoms": 0.227, "formation_energy_eV_per_atom": -0.588, "structure_is_from": "the Materials Project"}, {"formula": "GdRu4B4", "space_group": "P4_2/n", "share_of_atoms": 0.204, "formation_energy_eV_per_atom": -0.514, "structure_is_by_analogy": true}, {"formula": "GdIr2", "space_group": "Fd-3m", "share_of_atoms": 0.068, "formation_energy_eV_per_atom": -0.828}], "energy_above_that_mixture_meV_per_atom": -39}, "notes_on_the_results": {"notes": ["The formation energy is relative to ferromagnetic hcp Gd, hcp Ru, fcc Ir and α-rhombohedral B.", "The relaxed crystal is itself among the listed phases, one built by analogy with a form of Y₂Ru₂Ir₃B₄."]}, "run_times": {"relaxation_and_ground_state": ["The learned potential PET-OMat, first guess at the structure, which DFT may not use (11 atoms): 8 s on 4 vCPUs (Intel Xeon).", "r²SCAN single point, 4 runs (11 atoms, spin-polarised): from 10 s (60 k-points) to 15 s (240 k-points, light settings) on 4 vCPUs (AMD EPYC), summing to 49 s.", "r²SCAN single point, 13 runs (spin-polarised): from 5 s (11 atoms, 320 k-points, light settings) to 55 s (22 atoms, 384 k-points) on 16 vCPUs, summing to 4.4 min.", "r²SCAN relaxation (11 atoms, 256 k-points, spin-polarised, 6 steps): 24 s on 16 vCPUs (Intel Xeon).", "r²SCAN single point with band energies (11 atoms, 768 k-points, bands at 258 k-points, spin-polarised): 20 s on 16 vCPUs (AMD EPYC).", "r²SCAN single point with density of states (11 atoms, 162 k-points, 1,296-point k-mesh for the density of states, spin-polarised): 11 s on 16 vCPUs (AMD EPYC).", "r²SCAN+SOC single point with density of states (11 atoms, 162 k-points, 1,296-point k-mesh for the density of states): 81 s on 16 vCPUs (Intel Xeon).", "Together these used 1.8 vCPU-hours."]}}